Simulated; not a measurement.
{"formula": "K2OsBr6", "space_group": "I4/mmm", "property": "Mössbauer parameters", "of": {"nucleus": "189Os"}, "method": {"name": "r²SCAN+rVV10", "program": "dft", "known_error": "These runs use the DFT code's usual PAW data, as the ground state did."}, "notes": ["The parameters are for atoms at rest. Velocities are for the γ ray of 36.2 keV. The coupling is eQVzz, for the ground level's tabulated quadrupole moment Q of +860 mb (Stone, IAEA, INDC(NDS)-0833, 2021).", "The hyperfine field rests on the calculated magnetic order, leaves out its orbital and dipolar parts, which can be as large, and isn't given as a value. It has hardly been tested at this nucleus, and may be several times off.", "The isomer shift is against a source of ¹⁸⁹Ir, from the density at the nucleus by a straight line that is fitted to the measured shifts of 5 sites. So few sites, none of them in an alloy, make the known error itself unsure, and three of them are complex ions, which we calculated in salts of our own choice. We haven't compared this nucleus's calculated couplings with measured ones.", "Spin–orbit coupling is left out, which can move the gradients at and beside Os. In our tests it moved some heavy elements' by next to nothing, and Bi's in Bi₂Se₃ by over half.", "The gradients are those of the magnetic state, whose order, uneven filling of the orbitals or slight distortion can give a site a gradient or an asymmetry that the structure's symmetry forbids.", "The gradient at Os depends on how its open d shell is filled, which spin–orbit coupling, left out here, can change. In our tests on four salts of Fe with nearly degenerate d orbitals, the splittings were mostly 1.6 to 3 times too large.", "The remaining notes are on the crystal's structure and ground state.", "The ground state's two gaps alone don't show whether spin–orbit coupling has inverted the bands.", "Without a U, the gap in r²SCAN+rVV10 of a compound with moments on an open d shell can be several times too narrow.", "With spin–orbit coupling a gap in r²SCAN+rVV10 is usually too narrow, unless the bands are inverted, so it needn't be nearer the real one than the gap without.", "The magnetic orders were compared without spin–orbit coupling, which is strong on Os, and can change which is lowest.", "r²SCAN+rVV10 can choose the wrong magnetic order, or give one to a crystal that really has none."], "caution": "The crystal's structure or ground state is in some doubt; see the notes after the results.", "structure": {"cell": {"a": 7.466, "c": 9.604}, "sites": [["K", "4d", 0, 0.5, 0.25], ["Os", "2a", 0, 0, 0], ["Br", "4e", 0, 0, 0.2553], ["Br", "8h", 0.2373, 0.2373, 0]], "relaxed_in": "r²SCAN+rVV10", "starting_structure": "a measured one from the Crystallography Open Database"}, "values": {"sites": {"Os": {"isomer_shift_mm_per_s": 0.99, "quadrupole_coupling_mm_per_s": 23.65, "Vzz_1e21_V_per_m2": 33.2, "asymmetry": 0, "Vzz_axis": "along c (towards a neighbouring Br)", "contact_hyperfine_field_T": null}}}, "ground_state": {"method": "r²SCAN+rVV10", "program": "dft", "energy_above_hull_meV_per_atom": 5, "magnetic_order": "antiferromagnetic", "kind_of_order_is_decided_in_this_method": false}, "notes_on_the_results": {"notes": ["At Os the calculation gives a contact hyperfine field of size 42.8 T.", "By Löwdin's projections in the DFT code, Os's d orbitals hold 6.52 electrons, and dxy + dx²−y² − (dxz + dyz)/2 − dz² is +0.63, with z along the axis of Vzz. These counts move charge from anions to cations, so they compare only between sites with like neighbours, and to about 0.03 electron. A positive imbalance makes Vzz more positive, but uneven p orbitals, which aren't counted, often outweigh it.", "The remaining notes are on the crystal's structure and ground state.", "The crystal's relaxation began in space group Fm-3m with 9 atoms in the primitive cell, and didn't keep that symmetry.", "The crystal lies 5 meV per atom above another structure of this formula, one from our own calculations in space group P2_1/c.", "The magnetic order is undecided, since the states that were compared may fill their orbitals differently.", "Against the structure on which the magnetic orders were first compared, the lowest one's relaxation strains the crystal by up to 6.0% and shifts atoms by up to 0.12 Å.", "By the formula's charges, its Os has four 5d electrons, and in an octahedron spin–orbit coupling usually leaves such an ion with no moment (J = 0). So the real crystal may well have no moments on Os, and no order of them. In our tests K₂OsBr₆ and Ba₂YIrO₆ kept their moments even with the coupling, though both are really non-magnetic (Warzanowski et al., doi:10.1103/PhysRevB.108.125120, 2023; and Hammerath et al., arXiv:1707.06027, 2017)."]}, "run_times": {"this_property": ["r²SCAN+rVV10 single point with electric field gradients (18 atoms, 72 k-points, spin-polarised): 64 s on 4 vCPUs (Intel Xeon).", "r²SCAN+rVV10 single point (18 atoms, 72 k-points, spin-polarised): 21 s on 16 vCPUs (AMD EPYC).", "Together these used 9.9 vCPU-minutes."]}}